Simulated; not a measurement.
{"formula": "Ir", "space_group": "R-3m", "property": "electric field gradients and quadrupole couplings", "method": {"name": "r²SCAN", "program": "dft", "known_error": "These runs use's own PAW data, which differ from the ground state's."}, "notes": ["The gradients are for atoms at rest. Vzz is the tensor's principal value of largest size. A coupling is the size of eQVzz/h, for the isotope's tabulated quadrupole moment Q (Stone, IAEA, INDC(NDS)-0833, 2021). A site's number counts its element's sites in the structure's order.", "Spin–orbit coupling is left out, which can move the gradients at and beside Ir. In our tests it moved some heavy elements' by next to nothing, and Bi's in Bi₂Se₃ by over half."], "caution": "The crystal's structure or ground state is in some doubt; see the notes after the results.", "structure": {"cell": {"a": 2.721, "c": 19.992}, "sites": [["Ir", "3a", 0, 0, 0], ["Ir", "6c", 0, 0, 0.2231]], "relaxed_in": "r²SCAN", "starting_structure": "a calculated one from the Open Quantum Materials Database"}, "values": {"sites": {"Ir1": {"Vzz_1e21_V_per_m2": 3.68, "asymmetry": 0.0, "Vzz_axis": "along c", "isotope": "191Ir", "quadrupole_coupling_size_MHz": 72.7, "highest_NQR_line_MHz": 36.3}, "Ir2": {"Vzz_1e21_V_per_m2": -0.83, "asymmetry": 0.0, "Vzz_axis": "along c", "isotope": "191Ir", "quadrupole_coupling_size_MHz": 16.5, "highest_NQR_line_MHz": 8.23}}}, "ground_state": {"method": "r²SCAN", "program": "dft", "energy_above_hull_meV_per_atom": 57, "magnetic_order": "none"}, "notes_on_the_results": {"notes": ["By Löwdin's projections in the DFT code, Ir1's d orbitals hold 7.84 electrons, and dxy + dx²−y² − (dxz + dyz)/2 − dz² is +0.05, with z along the axis of Vzz; Ir2's d orbitals hold 7.86 electrons, and dxy + dx²−y² − (dxz + dyz)/2 − dz² is −0.01, with z along the axis of Vzz. These counts move charge from anions to cations, so they compare only between sites with like neighbours, and to about 0.03 electron. A positive imbalance makes Vzz more positive, but uneven p orbitals, which aren't counted, often outweigh it.", "The gradient at Ir1 and Ir2 is less sure than the known error says.", "The remaining notes are on the crystal's structure and ground state.", "Another structure of this formula, a measured one (COD 9008470) in space group Fm-3m, lies 57 meV per atom below the crystal."]}, "run_times": {"this_property": ["r²SCAN single point with electric field gradients (3 atoms, 26,136 k-points): 79 s on 4 vCPUs (Intel Xeon).", "r²SCAN single point with electric field gradients on a coarser k-mesh as a check (3 atoms, 10,800 k-points): 22 s on 4 vCPUs (Intel Xeon).", "r²SCAN single point (3 atoms, 5,776 k-points): 22 s on 4 vCPUs (AMD EPYC).", "Together these used 8.2 vCPU-minutes."]}}